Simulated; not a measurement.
{"material": "amorphous SiO₂/largely crystalline HfO₂ with an oxide layer of 50% Al and 50% P", "family": "dipole layers between amorphous silica and largely crystalline hafnia", "design": {"dopant": "P", "codopant": "Al", "share": 50}, "added_cations_1e14_per_cm2": {"Al": 3.63, "P": 3.63}, "method": "Learned potentials made this structure. NEP89 quenched the two films, and PET-MAD relaxed them, and then, with every mass set to 25 u, melted the middle of the stack at 5000 K, held it at 3200 K for 4.5 ps, cooled it to 1400 K in 9 ps and then to 100 K, and relaxed it. r²SCAN at 500 eV (PAW, Γ point, dipole correction) then relaxed it for up to 12 steps, towards 0.12 eV/Å. Atoms tagged 0 stayed where the potentials put them, and those tagged 2 moved as one body. The undoped stacks' and crystalline oxides' values were calculated beforehand in the DFT code, with the same PAW files. A threshold shift is the vacuum step of a blank, which is the same stack with a layer of HfO₂, less this stack's. In trials with P alone, no chain of bonds joined the silica to the hafnia in 3 of 16 cells. The shift of such a cell is that of two separate faces with the oxide between them, and not of a bonded gate stack.", "check_against_measurements": "This method missed its check: for six elements, differences between mean shifts were 0.32 V off, where 0.25 was allowed and predicting no change gives 0.44. That supports a large change's direction, and not its size. The other quantities are unchecked. Measured with Al alone, in other stacks: +40 mV for each 10¹⁴/cm² (Suarez-Segovia et al., IEEE Electron Device Letters), and +0.12 V for 0.56 nm of its oxide (Zheng et al., IEEE Transactions on Electron Devices, 2022). No measured shift was compared for P.", "limits": "There is no silicon channel, gate metal or fixed charge, and the layer was put at the interface by hand. The potentials have no explicit long-range electrostatics. PET-MAD's energies favour large dipoles more than r²SCAN's do, so it probably exaggerates differences between layers. The slab's free faces can set its gap. The melt's height is fixed by an assumed volume for each oxide, which the added thickness mostly repeats.", "note": "This is one small glass. Its step scatters from glass to glass by 0.6 to 1.2 V, depending on the layer, so only the mean of many is a prediction. A state's shares are as the DFT code divides it among the atoms, and another division would give other shares.", "zero_of_the_shifts": "The blank only adds HfO₂ to HfO₂, which should shift nothing, yet its vacuum step lies 0.26 ± 0.05 V from that of the stack with no layer, for an unknown cause. So the zero of these shifts is unsure by about that much, and those from the blank were mostly more negative than the measured ones. This layer's mean shift is negative from the blank and positive from the stack with no layer, so the calculation doesn't show which way it moves a threshold.", "threshold_shift_of_all_cells_V": {"mean": -0.025, "standard_error": 0.11, "cells": 124, "mean_from_the_stack_with_no_layer": 0.246}, "r2SCAN": {"vacuum_step_hafnia_less_silica_eV": -2.863, "slab_gap_eV": 3.292, "highest_filled_state_shares": {"O": 0.96, "Si": 0.03, "Hf": 0.0, "P": 0.0, "Al": 0.01}, "lowest_empty_state_shares": {"O": 0.4, "Si": 0.0, "Hf": 0.6, "P": 0.0, "Al": 0.0}, "threshold_shift_V": 1.187, "largest_force_left_eV_per_angstrom": 0.089, "dopants": {"Al": {"effective_coordination_number": 3.88, "oxygen_bond_angstrom": 1.756, "share_of_its_oxygens_on_Si": 0.19, "share_of_its_oxygens_on_Hf": 0.38}, "P": {"effective_coordination_number": 3.95, "oxygen_bond_angstrom": 1.538, "share_of_its_oxygens_on_Si": 0.19, "share_of_its_oxygens_on_Hf": 0.31}}, "Si_O_Si_bridges": 45, "oxygens_on_one_Si": 6, "O_O_bonds": 0}, "structure_from_the_learned_potentials": {"cell_angstrom": [10.5, 10.5, 30.0], "elements": "O O O O Si O O Si Si Si O O Si O O O O Si Si O O O O O Si Si O Si O O O O O Si Si Si O Si Si Si Si O O O O O O Si O O O O O O O O O O Si Si Si O O Si O O Si O O O Si O O O Hf O O Hf O O O Hf O O Hf O Hf Hf O O O O Hf Hf Hf O O O Hf Hf O O O O O O O Hf Hf Hf Hf O O Hf Hf O O O O Hf O O Hf Hf O Hf O Hf O O O Hf O O O O O O Hf O O O O O O O P O O Al O O O P O O Al O Al P O O O O P Al O O", "tags": "010010111110011101101110100110101000000001110010011010100001000001101110212112121222212221121112211222222211111112221111121121121212121222221211111111111111111111111111", "positions_angstrom": [[6.782, 2.084, 7.707], [8.092, 8.439, 13.043], [2.41, 1.189, 8.505], [6.141, 0.869, 5.468], [1.964, 7.266, 13.081], [6.708, 7.78, 6.736], [5.346, 8.1, 11.965], [10.493, 0.849, 11.621], [10.009, 5.408, 9.991], [6.836, 8.748, 12.009], [2.106, 3.034, 11.836], [4.824, 8.987, 5.589], [7.979, 6.825, 7.154], [3.958, 4.042, 13.141], [4.738, 6.157, 10.104], [10.158, 7.032, 10.376], [10.348, 5.186, 8.39], [2.559, 0.248, 9.877], [8.543, 7.177, 10.019], [9.706, 1.882, 8.11], [1.458, 0.718, 10.957], [9.802, 9.211, 14.823], [8.351, 5.536, 10.172], [5.014, 4.557, 7.905], [5.287, 0.718, 11.227], [10.426, 5.354, 6.774], [1.465, 5.712, 6.322], [0.701, 3.545, 12.382], [2.191, 9.237, 9.479], [2.702, 5.34, 8.6], [0.139, 4.496, 11.171], [10.083, 3.88, 6.218], [10.342, 2.178, 12.533], [9.359, 0.531, 8.944], [7.016, 2.098, 6.095], [4.957, 0.007, 6.196], [5.346, 5.989, 5.646], [6.513, 0.741, 8.565], [1.21, 9.049, 8.228], [5.143, 7.518, 6.256], [9.977, 2.309, 6.564], [7.548, 8.249, 10.641], [10.125, 10.04, 12.438], [7.694, 2.823, 15.786], [9.336, 6.486, 6.279], [7.905, 10.429, 8.583], [4.005, 0.02, 10.532], [2.366, 6.455, 7.473], [0.948, 1.643, 6.229], [6.371, 10.313, 12.041], [6.132, 1.312, 10.0], [7.331, 5.355, 7.343], [0.39, 7.649, 12.889], [8.602, 1.874, 5.755], [4.04, 3.693, 10.304], [1.222, 7.476, 8.018], [6.362, 3.542, 5.694], [3.753, 7.246, 7.119], [2.174, 0.802, 6.909], [4.696, 6.631, 11.674], [5.979, 4.816, 6.624], [10.334, 9.829, 8.503], [5.356, 10.391, 7.794], [4.13, 4.898, 9.221], [1.809, 9.721, 6.88], [3.034, 6.728, 11.986], [3.7, 3.192, 11.838], [3.577, 0.885, 6.088], [9.379, 0.965, 10.471], [5.704, 5.772, 12.581], [9.71, 8.736, 13.286], [8.545, 7.534, 8.474], [7.638, 5.639, 22.706], [0.37, 4.582, 18.67], [2.386, 6.758, 23.002], [2.38, 6.922, 20.94], [0.746, 7.062, 18.782], [9.388, 1.507, 23.004], [0.312, 9.949, 19.421], [7.635, 8.166, 22.514], [9.136, 0.539, 16.972], [4.136, 4.175, 24.102], [4.128, 2.918, 22.519], [5.886, 8.131, 24.465], [2.385, 1.51, 23.004], [2.681, 9.394, 20.15], [5.888, 6.757, 22.997], [4.135, 9.424, 24.1], [2.388, 5.324, 24.532], [2.837, 0.924, 17.361], [5.868, 6.911, 20.89], [0.633, 8.165, 22.516], [7.397, 8.171, 20.326], [2.197, 0.654, 19.164], [4.119, 3.117, 20.449], [5.889, 5.323, 24.526], [0.634, 2.916, 22.521], [3.552, 7.224, 18.5], [4.473, 0.606, 16.303], [5.887, 1.508, 23.002], [9.387, 2.88, 24.474], [2.384, 8.132, 24.472], [5.886, 0.072, 24.529], [2.387, 0.074, 24.53], [4.136, 0.393, 22.71], [7.636, 2.915, 22.518], [5.787, 4.142, 20.268], [9.505, 6.048, 19.152], [7.541, 3.289, 20.53], [0.55, 3.256, 20.293], [4.108, 7.878, 20.344], [5.416, 6.753, 16.703], [0.599, 1.945, 18.805], [0.636, 9.42, 24.101], [7.637, 9.42, 24.099], [9.387, 0.07, 24.53], [0.734, 4.168, 13.905], [5.586, 9.288, 20.272], [7.852, 10.034, 19.472], [9.376, 0.786, 18.882], [4.999, 9.657, 17.71], [7.637, 0.39, 22.712], [2.187, 5.487, 18.169], [5.945, 0.449, 19.212], [9.385, 8.129, 24.468], [0.922, 8.289, 20.381], [2.572, 4.236, 19.796], [7.638, 4.174, 24.099], [6.177, 1.646, 20.884], [9.385, 5.323, 24.528], [4.748, 9.179, 15.222], [0.637, 4.172, 24.105], [2.157, 1.912, 20.884], [5.885, 2.883, 24.47], [2.743, 8.356, 16.152], [0.637, 0.389, 22.711], [0.638, 5.638, 22.712], [2.385, 2.882, 24.476], [9.388, 6.756, 22.999], [4.128, 8.168, 22.516], [9.399, 1.89, 20.813], [4.135, 5.641, 22.711], [9.16, 4.545, 20.479], [9.466, 7.332, 20.788], [7.896, 2.395, 18.735], [1.684, 4.86, 16.274], [3.206, 9.198, 14.929], [5.71, 1.494, 14.905], [5.358, 4.644, 15.397], [9.079, 0.154, 15.336], [8.076, 1.026, 14.202], [6.535, 4.617, 17.557], [2.729, 8.625, 13.594], [5.322, 5.228, 16.804], [4.122, 1.365, 19.532], [5.751, 1.681, 17.519], [4.322, 8.092, 17.078], [10.092, 5.922, 15.353], [5.536, 4.456, 13.662], [0.887, 5.312, 15.019], [1.971, 6.227, 14.318], [2.881, 0.177, 14.922], [6.834, 3.205, 13.489], [4.058, 4.768, 17.551], [7.056, 2.142, 14.558], [6.965, 2.93, 17.333], [4.616, 1.872, 12.102], [7.844, 7.037, 18.789]]}, "structure_after_r2SCAN": {"cell_angstrom": [10.5, 10.5, 30.0], "elements": "O O O O Si O O Si Si Si O O Si O O O O Si Si O O O O O Si Si O Si O O O O O Si Si Si O Si Si Si Si O O O O O O Si O O O O O O O O O O Si Si Si O O Si O O Si O O O Si O O O Hf O O Hf O O O Hf O O Hf O Hf Hf O O O O Hf Hf Hf O O O Hf Hf O O O O O O O Hf Hf Hf Hf O O Hf Hf O O O O Hf O O Hf Hf O Hf O Hf O O O Hf O O O O O O Hf O O O O O O O P O O Al O O O P O O Al O Al P O O O O P Al O O", "tags": "010010111110011101101110100110101000000001110010011010100001000001101110212112121222212221121112211222222211111112221111121121121212121222221211111111111111111111111111", "positions_angstrom": [[6.782, 2.084, 7.707], [8.172, 8.569, 13.11], [2.41, 1.189, 8.505], [6.141, 0.869, 5.468], [2.069, 7.45, 13.051], [6.708, 7.78, 6.736], [5.488, 8.197, 11.831], [10.513, 0.971, 11.623], [10.086, 5.478, 9.988], [6.963, 8.868, 12.008], [2.192, 3.111, 12.019], [4.824, 8.987, 5.589], [7.979, 6.825, 7.154], [4.134, 4.12, 13.186], [4.746, 6.2, 10.039], [10.281, 7.108, 10.32], [10.348, 5.186, 8.39], [2.56, 0.28, 9.89], [8.657, 7.266, 10.028], [9.706, 1.882, 8.11], [1.478, 0.825, 10.96], [9.875, 9.345, 14.911], [8.442, 5.636, 10.255], [5.014, 4.557, 7.905], [5.3, 0.752, 11.247], [10.426, 5.354, 6.774], [1.465, 5.712, 6.322], [0.759, 3.669, 12.41], [2.172, 9.27, 9.498], [2.702, 5.34, 8.6], [0.288, 4.605, 11.156], [10.083, 3.88, 6.218], [10.345, 2.335, 12.487], [9.359, 0.531, 8.944], [7.016, 2.098, 6.095], [4.957, 0.007, 6.196], [5.346, 5.989, 5.646], [6.513, 0.741, 8.565], [1.21, 9.049, 8.228], [5.143, 7.518, 6.256], [9.977, 2.309, 6.564], [7.782, 8.422, 10.683], [10.178, 10.235, 12.565], [7.754, 3.055, 15.809], [9.336, 6.486, 6.279], [7.905, 10.429, 8.583], [3.996, 0.055, 10.582], [2.366, 6.455, 7.473], [0.948, 1.643, 6.229], [6.422, 10.407, 12.089], [6.125, 1.316, 9.997], [7.331, 5.355, 7.343], [0.501, 7.862, 12.878], [8.602, 1.874, 5.755], [4.041, 3.737, 10.35], [1.222, 7.476, 8.018], [6.362, 3.542, 5.694], [3.753, 7.246, 7.119], [2.174, 0.802, 6.909], [4.788, 6.747, 11.577], [5.979, 4.816, 6.624], [10.334, 9.829, 8.503], [5.356, 10.391, 7.794], [4.13, 4.898, 9.221], [1.809, 9.721, 6.88], [3.151, 6.918, 11.972], [3.781, 3.26, 11.907], [3.577, 0.885, 6.088], [9.389, 0.959, 10.479], [5.816, 5.885, 12.454], [9.787, 8.89, 13.354], [8.545, 7.534, 8.474], [7.706, 6.232, 22.727], [0.473, 5.122, 18.727], [2.454, 7.351, 23.024], [2.455, 7.462, 20.974], [0.828, 7.592, 18.777], [9.456, 2.1, 23.025], [0.37, 10.493, 19.532], [7.704, 8.758, 22.535], [9.293, 0.815, 17.006], [4.204, 4.768, 24.124], [4.196, 3.511, 22.541], [5.955, 8.724, 24.487], [2.454, 2.103, 23.025], [2.758, 9.881, 20.097], [5.956, 7.35, 23.019], [4.204, 10.017, 24.122], [2.457, 5.917, 24.554], [2.876, 1.349, 17.392], [5.95, 7.451, 20.923], [0.701, 8.758, 22.538], [7.47, 8.706, 20.345], [2.261, 1.168, 19.196], [4.213, 3.62, 20.456], [5.958, 5.916, 24.548], [0.703, 3.509, 22.543], [3.705, 7.629, 18.526], [4.47, 0.939, 16.292], [5.956, 2.1, 23.024], [9.455, 3.473, 24.496], [2.452, 8.725, 24.493], [5.955, 0.664, 24.55], [2.456, 0.666, 24.552], [4.204, 0.986, 22.732], [7.704, 3.508, 22.54], [5.866, 4.662, 20.258], [9.576, 6.591, 19.15], [7.606, 3.784, 20.519], [0.61, 3.779, 20.292], [4.183, 8.378, 20.338], [5.597, 7.17, 16.677], [0.649, 2.465, 18.816], [0.704, 10.013, 24.122], [7.705, 10.013, 24.121], [9.456, 0.663, 24.552], [0.74, 4.324, 13.934], [5.648, 9.803, 20.274], [7.918, 10.565, 19.537], [9.448, 1.272, 18.878], [5.062, 10.072, 17.724], [7.706, 0.983, 22.734], [2.282, 5.953, 18.082], [6.001, 0.955, 19.219], [9.454, 8.722, 24.49], [0.997, 8.797, 20.382], [2.72, 4.74, 19.708], [7.706, 4.766, 24.12], [6.213, 2.185, 20.908], [9.454, 5.916, 24.55], [4.751, 9.452, 15.31], [0.706, 4.765, 24.127], [2.229, 2.474, 20.907], [5.954, 3.476, 24.492], [2.8, 8.503, 16.199], [0.706, 0.982, 22.732], [0.707, 6.23, 22.734], [2.454, 3.475, 24.497], [9.457, 7.349, 23.02], [4.196, 8.76, 22.538], [9.461, 2.446, 20.832], [4.204, 6.234, 22.733], [9.185, 5.07, 20.441], [9.541, 7.846, 20.804], [7.886, 2.79, 18.734], [1.616, 5.169, 16.29], [3.21, 9.391, 14.993], [5.794, 1.703, 14.912], [5.577, 5.088, 15.293], [9.194, 0.315, 15.396], [8.171, 1.192, 14.294], [6.579, 4.989, 17.526], [2.837, 8.789, 13.642], [5.443, 5.652, 16.696], [4.181, 1.853, 19.568], [5.727, 2.096, 17.498], [4.466, 8.466, 17.067], [10.122, 6.233, 15.178], [5.707, 4.637, 13.598], [0.903, 5.544, 14.959], [2.056, 6.358, 14.246], [2.816, 0.349, 15.013], [6.979, 3.359, 13.483], [4.101, 5.25, 17.332], [7.158, 2.326, 14.585], [6.974, 3.304, 17.304], [4.66, 1.914, 12.137], [7.924, 7.595, 18.798]]}, "run_times": ["melt and quench of 2 cells with the learned potential PET-MAD, 64 runs (168 atoms): 2,604 to 7,128 s each on 4 vCPUs (AMD EPYC, Intel Xeon).", "r²SCAN relaxation, 127 runs (168 atoms): 114 to 1,436 s each on 16 vCPUs (AMD EPYC, Intel Xeon).", "HSE06 single point, 4 runs (168 atoms): 409 to 771 s each on 16 vCPUs (AMD EPYC, Intel Xeon)."]}